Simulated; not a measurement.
{"case": "Sc in place of Ti at the interface of Ti₅Si₃(10-11) on Si(001)", "method": "The results below are calculated by density functional theory, and not measured. Each follows the name of its functional. The learned potential PET-MAD relaxed 235 starting structures. From its lowest and displacements of the best, r²SCAN in our DFT code (PAW, 500 eV, Gaussian smearing of 0.1 eV) relaxed 18 to 0.02 eV/Å on a shifted 3×3 k-mesh, and gave the listed sites' values on 6×6. The slab has a dipole correction. Its two ends are held, at the distance that PET-MAD's relaxation or else the clean cell gave, unless r²SCAN's stress across it was over 0.3 GPa and so reset that. HSE06, also in our DFT code, ran on the whole cell at r²SCAN's structures. Its value is its difference from r²SCAN on 4×4, added to r²SCAN's. Taking that on 3×3 instead moves the energies and shifts that are given by up to 0.01 eV. For 3 of HSE06's sites our DFT code warned that a state with a gap or unpaired electrons might lie lower, which wasn't pursued. Band edges are the bulk crystal's in the same functional, placed in the cell by the potential at its atoms. For the lower density, only each region's lowest site, and any undistorted rival of a distorted one, were relaxed again by r²SCAN in a wider cell, with spin where they had it and values on 3×3. The meshes leave a change of under about 0.03 eV between the densities unresolved. A site has spin only where a moment is given. Nothing has spin–orbit coupling.", "check_against_measurements": "This method failed its check against measurements: r²SCAN missed 14 segregation and partition energies at silicides and germanides by 0.46 eV (root mean square), against 0.28 eV for guessing zero, though nearly all of those rest on one study each and about half weren't at equilibrium. Its shifts at the lowest site missed 22 measured changes in the effective barrier, mostly at unknown densities of dopant, by 0.26 eV, against 0.29 eV for guessing no change, and had the right sign for only 11 of the 15 that were 0.1 eV or more. No measurement tested the segregation energy from the semiconductor's interior, which site is lowest, the barriers themselves, or any value in HSE06 or at the lower density.", "numerical_checks": "In 24 cases at contacts, r²SCAN single points in VASP came within 0.08 eV of our DFT code's for one segregation energy each and any shift, and a finer k-mesh moved those by up to 0.04 eV. A longer search found no lower site for that energy but for a form of Se in Si that only a dense sheet can take. A slab thinner by a fifth moved four dopants' energies at one contact by up to 0.07 eV from the semiconductor's interior and 0.13 eV from the metal's.", "limits": "This is one ordered interface at 0 K, with one dopant atom in each cell. It has no steps, dislocations, vacancies, clusters or second phases, which can dominate a real sample, and nothing tests whether so much of the dopant would dissolve.", "interface": "Calculated figures here are r²SCAN's, unless another method is named. Ti₅Si₃ (Mn₅Si₃ type, space group P6_3/mcm, with a = 7.45 and c = 5.11 Å before straining) is laid with its (10-11) face on Si(001), and its [1 0 −1 −2] direction along the semiconductor's [1 1 0]. The semiconductor has r²SCAN's own lattice, and the contact is strained to fit it, by −6.4% along that direction and +3.4% across it. That leaves it under a mean compression of 4.1 GPa, which a relaxed film lacks. That stress raises a dopant's energy inside the contact by about 0.13 eV for each 5 Å³ that it adds, and does the opposite for one that shrinks the crystal. This orientation was picked because it fits a small cell, and needn't be the one in which a real film grows. The Si ends in a plane of 4 Si. The next plane has 2 Si and 2 Ti, and the one over it 1 Si. At the interface, 3 Si and 1 Ti lie off the contact's own sites, and are counted with it. The bonds from the semiconductor to the contact, up to 1.2 times the sum of the covalent radii, are 17 Si–Ti of 2.58 to 3.21 Å and 6 Si–Si of 2.39 to 2.49 Å. The slab has 29 Å of the semiconductor under 17 Å of the contact. The contact's far face is held on the strained crystal's sites, and is bare. The clean slab is calculated without spin, though r²SCAN would give the contact moments of up to 0.5 μB an atom. Hydrogen closes every bond of the semiconductor's far face. The learned potential PET-MAD searched over where each crystal ends and how the two lie, with single atoms of Ti and Si added or removed, and r²SCAN relaxed 10 of its lowest structures. The lowest of those was taken. Short anneals with that potential then found no lower arrangement of the same atoms. The search may have missed a lower structure, and kept only abrupt ones, so any mixing or further reaction of the two crystals is left out. The structure wasn't compared with a measured one.", "definitions": "The segregation energy is that of the cell with Sc on the lowest site found at the interface, less that with it on the lowest found in one side's interior, both in place of Ti. It is negative where the dopant prefers the interface, which reaches from about 3.8 Å under the boundary to 3.6 Å over it. The boundary is the height at which Si, below, meets Ti₅Si₃. The energies in sites count from that lowest site at the interface. Every cell is neutral and has one dopant, so in an interior too the dopants form a sheet. Its carriers can pass to the other side, 1 to 2 nm away, so that reference isn't a bulk crystal's at a set Fermi level. The shift is the doped cell's barrier for electrons less the clean cell's, from the electrostatic potential at the deep atoms of each side, so that it includes any band bending in the first 1 to 2 nm. The barrier for holes changes by as much the other way. A barrier lies between the Fermi level and a band edge of bulk Si, and is negative where the Fermi level is in that band. Sc was also tried in place of Si or as an interstitial, with DFT only where the potential put that near the lowest. Sites that replace different atoms are compared at the chemical potentials that the crystals Si and Ti₅Si₃ set.", "warnings": ["Some of these results are doubtful; see the notes after them."], "dopant_density_in_1e14_per_cm2": 1.69, "segregation_energy_eV": {"from the interior of Ti₅Si₃": {"r2SCAN": -0.74, "HSE06": -0.73}}, "electron_barrier_shift_eV": {"r2SCAN": -0.04, "HSE06": -0.03}, "lowest_site_at_the_interface": {"relaxed_in": "r2SCAN", "place": "the first atomic layer of Ti₅Si₃", "sort": "in place of Ti", "height_over_the_boundary_A": 0.4, "neighbours": "9 Si at 2.73 to 2.92 Å and 4 Ti at 2.96 to 3.57 Å", "replaces_atom": 99}, "barriers_eV": {"r2SCAN": {"clean": {"for electrons": 0.11, "for holes": 0.67}, "doped": {"for electrons": 0.07, "for holes": 0.71}}, "HSE06": {"clean": {"for electrons": 0.19, "for holes": 0.96}, "doped": {"for electrons": 0.16, "for holes": 0.99}}}, "at_a_lower_density_in_r2SCAN": {"dopant_density_in_1e14_per_cm2": 0.56, "segregation_energy_eV": {"from the interior of Ti₅Si₃": -0.76}, "electron_barrier_shift_eV": -0.01, "neighbours_at_the_interface": "10 Si at 2.74 to 3.56 Å and 4 Ti at 2.97 to 3.58 Å"}, "over_all_sorts_of_site_in_r2SCAN": {"lowest_sort": {"at the interface": "in place of Ti", "inside Si": "as an interstitial", "inside Ti₅Si₃": "in place of Ti"}, "segregation_energy_eV": {"from the interior of Si": -3.32, "from the interior of Ti₅Si₃": -0.74}, "electron_barrier_shift_eV": -0.04}, "sites": [{"relaxed_in": "r2SCAN", "place": "the interior of Si", "sort": "as an interstitial", "height_over_the_boundary_A": -15.4, "neighbours": "10 Si at 2.51 to 2.84 Å", "counts_as_the_interface": false, "energy_eV": {"r2SCAN": 3.32}}, {"relaxed_in": "r2SCAN", "place": "the first atomic layer of Ti₅Si₃", "sort": "in place of Ti", "height_over_the_boundary_A": 0.0, "neighbours": "11 Si at 2.67 to 3.16 Å and 2 Ti at 3.00 to 3.19 Å", "replaces_atom": 121, "counts_as_the_interface": true, "energy_eV": {"r2SCAN": 0.1, "HSE06": 0.06}, "electron_barrier_shift_eV": {"r2SCAN": -0.02, "HSE06": -0.03}}, {"relaxed_in": "r2SCAN", "place": "the first atomic layer of Ti₅Si₃", "sort": "in place of Ti", "height_over_the_boundary_A": 0.4, "neighbours": "9 Si at 2.73 to 2.92 Å and 4 Ti at 2.96 to 3.57 Å", "replaces_atom": 99, "counts_as_the_interface": true, "energy_eV": {"r2SCAN": 0.0, "HSE06": 0.0}, "electron_barrier_shift_eV": {"r2SCAN": -0.04, "HSE06": -0.03}}, {"relaxed_in": "r2SCAN", "place": "the third atomic layer of Ti₅Si₃", "sort": "in place of Ti", "height_over_the_boundary_A": 1.8, "neighbours": "6 Si at 2.63 to 2.90 Å and 6 Ti at 2.94 to 3.36 Å", "replaces_atom": 100, "counts_as_the_interface": true, "energy_eV": {"r2SCAN": 0.62}, "electron_barrier_shift_eV": {"r2SCAN": 0.06}}, {"relaxed_in": "r2SCAN", "place": "the fourth atomic layer of Ti₅Si₃", "sort": "in place of Ti", "height_over_the_boundary_A": 2.8, "neighbours": "9 Si at 2.59 to 3.20 Å and 7 Ti at 2.93 to 3.54 Å", "replaces_atom": 102, "counts_as_the_interface": true, "energy_eV": {"r2SCAN": 0.75}, "electron_barrier_shift_eV": {"r2SCAN": -0.01}}, {"relaxed_in": "r2SCAN", "place": "the interior of Ti₅Si₃", "sort": "in place of Ti", "height_over_the_boundary_A": 7.9, "neighbours": "5 Si at 2.60 to 2.92 Å and 10 Ti at 3.01 to 3.37 Å", "replaces_atom": 126, "counts_as_the_interface": false, "energy_eV": {"r2SCAN": 0.74, "HSE06": 0.73}}], "change_in_an_electrons_potential_energy": {"about": "In r²SCAN, with the dopant on that lowest site: the median over the other atoms in slices of 4 Å, against the deep atoms of Si.", "height_over_the_boundary_A": [-29, -26, -22, -18, -14, -10, -6, -2, 2, 6, 10, 14, 17], "eV": [0.0, 0.0, 0.0, 0.0, 0.0, 0.0, 0.0, 0.03, 0.05, 0.03, 0.04, 0.04, 0.04]}, "structures": {"about": "Cartesian positions in Å, both relaxed in r²SCAN. The doped one has the lowest site at the interface, and began from PET-MAD's relaxed structure. Atoms count from 1.", "cell": [[-7.6993, 0.0, 0.0], [-3.8496, -7.6993, 0.0], [0.0, 0.0, 60.6858]], "boundary_z": 36.78, "held_atoms": [1, 2, 9, 10, 17, 18, 25, 26, 33, 34, 35, 36, 37, 38, 39, 40, 152, 154, 155, 156, 158, 159, 161, 163, 165, 166], "clean": ["Si -7.370 -7.690 7.873", "Si -7.718 -5.765 9.159", "Si -1.939 -1.915 10.518", "Si -5.753 -7.689 11.878", "Si -7.678 -3.839 13.238", "Si -7.681 -1.914 14.599", "Si -5.756 -5.763 15.960", "Si -5.756 -3.838 17.322", "Si -11.220 -7.690 7.873", "Si -3.869 -5.765 9.159", "Si -5.789 -1.915 10.518", "Si -9.603 -7.689 11.878", "Si -3.828 -3.839 13.238", "Si -3.831 -1.914 14.599", "Si -9.606 -5.763 15.961", "Si -9.606 -3.838 17.322", "Si -3.521 -3.840 7.874", "Si -3.868 -1.915 9.159", "Si -9.639 -5.764 10.518", "Si -9.603 -3.839 11.878", "Si -7.678 -7.688 13.239", "Si -7.681 -5.763 14.599", "Si -1.906 -1.913 15.960", "Si -5.756 -7.688 17.321", "Si -7.371 -3.841 7.873", "Si -7.718 -1.916 9.159", "Si -5.789 -5.764 10.518", "Si -5.753 -3.839 11.878", "Si -11.527 -7.688 13.239", "Si -3.831 -5.763 14.599", "Si -5.756 -1.914 15.960", "Si -9.606 -7.688 17.321", "H -5.897 -7.689 7.670", "H -7.937 -7.690 6.500", "H -9.746 -7.690 7.671", "H -4.087 -7.690 6.500", "H -4.086 -3.840 6.500", "H -2.047 -3.840 7.672", "H -7.940 -3.840 6.501", "H -5.898 -3.841 7.667", "Si -11.531 -7.687 18.682", "Si -3.832 -5.763 20.044", "Si -5.756 -1.911 21.406", "Si -9.607 -7.686 22.770", "Si -3.833 -3.837 24.127", "Si -3.832 -1.915 25.490", "Si -9.604 -5.758 26.847", "Si -9.605 -3.844 28.222", "Si -3.832 0.004 29.569", "Si -7.681 -7.687 18.682", "Si -7.682 -5.763 20.044", "Si -1.907 -1.912 21.405", "Si -5.757 -7.686 22.766", "Si -7.681 -3.836 24.124", "Si -7.684 -1.913 25.487", "Si -5.759 -5.756 26.855", "Si -5.761 -3.826 28.216", "Si -11.532 -7.679 29.554", "Si -7.681 -3.837 18.683", "Si -7.681 -1.912 20.044", "Si -5.757 -5.762 21.404", "Si -5.757 -3.837 22.764", "Si -11.534 -7.685 24.130", "Si -3.834 -5.759 25.492", "Si -5.760 -1.909 26.847", "Si -9.603 -7.681 28.204", "Si -3.837 -3.831 29.579", "Si -3.831 -3.837 18.683", "Si -3.832 -1.912 20.044", "Si -9.606 -5.763 21.406", "Si -9.607 -3.837 22.765", "Si -7.680 -7.686 24.131", "Si -7.680 -5.757 25.487", "Si -1.907 -1.920 26.852", "Si -5.761 -7.692 28.203", "Si -7.680 -3.838 29.588", "Si -7.665 -5.782 30.936", "Si -1.887 -1.881 32.311", "Si -5.769 -7.688 33.749", "Si -7.726 -3.942 35.062", "Si -5.734 -5.123 37.230", "Si -3.861 -5.765 30.925", "Si -5.767 -1.954 32.287", "Si -9.619 -7.684 33.563", "Si -3.773 -3.798 34.903", "Si -3.862 -1.908 36.315", "Si -3.823 -1.909 30.950", "Si -9.620 -5.745 32.238", "Si -9.561 -3.831 33.591", "Si -7.807 -7.612 35.041", "Si -7.991 -5.769 36.622", "Si -1.600 -2.732 38.166", "Si -7.683 -1.887 30.923", "Si -5.757 -5.772 32.342", "Si -5.783 -3.856 33.695", "Si -11.439 -7.677 35.043", "Si -3.586 -5.655 36.329", "Si -5.710 -2.749 37.580", "Ti -5.923 -0.002 37.319", "Ti -9.838 -5.204 38.620", "Si -4.280 -6.632 38.507", "Ti -6.950 -1.699 39.650", "Ti -6.977 -6.441 39.065", "Ti -3.228 -0.216 41.401", "Ti -7.066 -3.207 42.007", "Ti -2.264 -3.077 40.800", "Ti -5.111 -4.234 39.651", "Ti -6.117 -0.516 42.637", "Ti -3.976 -6.638 40.978", "Ti -8.840 -5.607 41.675", "Ti -3.879 -1.599 38.871", "Si -0.881 -1.214 42.049", "Si -7.761 -4.123 39.729", "Si -4.737 -2.297 41.264", "Si -1.609 -0.748 39.568", "Si -6.208 -5.552 41.608", "Si -9.262 -7.418 39.976", "Ti -3.197 -1.780 43.369", "Ti -4.127 -4.504 42.767", "Si -9.357 -3.813 43.352", "Ti -1.945 -0.217 36.853", "Si -7.708 -2.027 36.468", "Ti -7.048 -4.778 44.050", "Ti -3.245 -3.266 45.381", "Ti -7.099 -6.269 46.092", "Ti -10.037 -6.040 44.738", "Ti -5.265 -7.104 43.707", "Ti -7.967 -1.995 44.687", "Ti -5.052 -0.915 45.738", "Si -8.615 -4.232 46.104", "Si -7.943 -7.121 43.739", "Si -4.775 -5.297 45.359", "Si -2.352 -0.915 45.738", "Si -5.540 -2.733 44.109", "Ti -6.177 -3.502 46.712", "Ti -3.204 -0.066 48.112", "Ti -3.201 -4.760 47.406", "Ti -3.249 -6.252 49.436", "Ti -3.257 -1.567 50.138", "Ti -6.177 -1.327 48.790", "Ti -1.412 -2.411 47.751", "Ti -6.168 -6.483 50.765", "Ti -7.968 -5.000 48.722", "Ti -5.061 -3.911 49.795", "Ti -4.130 -7.517 46.783", "Si -8.611 -7.218 50.159", "Si -4.097 -2.416 47.760", "Si -0.926 -0.597 49.405", "Si -9.385 -6.795 47.373", "Si -2.343 -3.908 49.772", "Si -5.530 -5.725 48.144", "Ti -3.197 -3.067 52.125", "Ti -7.042 -0.075 51.419", "Ti -7.083 -1.555 53.446", "Ti -3.233 -4.564 54.147", "Ti -6.163 -4.317 52.818", "Ti -9.083 -5.424 51.832", "Ti -4.117 -0.304 52.753", "Ti -5.032 -6.909 53.796", "Ti -7.941 -2.830 50.830", "Si -4.757 -2.530 54.186", "Si -4.082 -5.433 51.849", "Si -8.607 -3.589 53.407", "Si -5.518 -2.109 51.457", "Si -10.039 -6.909 53.796", "Si -1.673 -1.033 52.164"], "doped": ["Si -7.370 -7.690 7.787", "Si -7.718 -5.765 9.073", "Si -1.941 -1.913 10.434", "Si -5.760 -7.686 11.795", "Si -7.686 -3.835 13.156", "Si -7.693 -1.909 14.518", "Si -5.770 -5.756 15.881", "Si -5.775 -3.831 17.244", "Si -11.220 -7.690 7.787", "Si -3.869 -5.765 9.073", "Si -5.790 -1.912 10.434", "Si -9.610 -7.686 11.795", "Si -3.837 -3.835 13.156", "Si -3.844 -1.909 14.518", "Si -9.620 -5.756 15.881", "Si -9.624 -3.831 17.243", "Si -3.521 -3.840 7.788", "Si -3.868 -1.915 9.073", "Si -9.640 -5.762 10.434", "Si -9.610 -3.837 11.794", "Si -7.686 -7.684 13.157", "Si -7.693 -5.759 14.518", "Si -1.921 -1.907 15.881", "Si -5.774 -7.681 17.242", "Si -7.371 -3.841 7.787", "Si -7.718 -1.916 9.073", "Si -5.791 -5.762 10.434", "Si -5.760 -3.837 11.795", "Si -11.536 -7.684 13.157", "Si -3.844 -5.758 14.518", "Si -5.770 -1.907 15.881", "Si -9.624 -7.681 17.242", "H -5.897 -7.689 7.584", "H -7.937 -7.690 6.414", "H -9.746 -7.690 7.585", "H -4.087 -7.690 6.414", "H -4.086 -3.840 6.414", "H -2.047 -3.840 7.586", "H -7.940 -3.840 6.415", "H -5.898 -3.841 7.581", "Si -11.551 -7.679 18.605", "Si -3.856 -5.754 19.968", "Si -5.782 -1.900 21.331", "Si -9.637 -7.675 22.696", "Si -3.865 -3.824 24.053", "Si -3.868 -1.902 25.417", "Si -9.641 -5.740 26.777", "Si -9.647 -3.824 28.153", "Si -3.876 0.023 29.497", "Si -7.701 -7.678 18.605", "Si -7.706 -5.754 19.967", "Si -1.933 -1.900 21.331", "Si -5.787 -7.674 22.694", "Si -7.712 -3.823 24.051", "Si -7.719 -1.900 25.415", "Si -5.796 -5.741 26.784", "Si -5.802 -3.813 28.149", "Si -11.575 -7.662 29.482", "Si -7.701 -3.829 18.606", "Si -7.706 -1.903 19.968", "Si -5.783 -5.752 21.329", "Si -5.787 -3.825 22.689", "Si -11.564 -7.672 24.058", "Si -3.869 -5.745 25.420", "Si -5.796 -1.896 26.777", "Si -9.645 -7.665 28.132", "Si -3.879 -3.815 29.514", "Si -3.851 -3.829 18.606", "Si -3.856 -1.902 19.968", "Si -9.632 -5.752 21.331", "Si -9.637 -3.826 22.691", "Si -7.712 -7.673 24.058", "Si -7.716 -5.743 25.416", "Si -1.945 -1.904 26.779", "Si -5.802 -7.676 28.132", "Si -7.723 -3.817 29.521", "Si -7.718 -5.762 30.865", "Si -1.940 -1.865 32.231", "Si -5.831 -7.664 33.655", "Si -7.782 -3.916 34.968", "Si -5.786 -5.074 37.206", "Si -3.902 -5.753 30.857", "Si -5.813 -1.922 32.235", "Si -9.663 -7.662 33.539", "Si -3.825 -3.775 34.841", "Si -3.864 -1.918 36.282", "Si -3.877 -1.888 30.880", "Si -9.667 -5.736 32.182", "Si -9.621 -3.812 33.516", "Si -7.817 -7.596 34.992", "Si -8.013 -5.679 36.581", "Si -1.592 -2.708 38.134", "Si -7.724 -1.865 30.859", "Si -5.808 -5.745 32.259", "Si -5.829 -3.834 33.622", "Si -11.541 -7.648 34.958", "Si -3.669 -5.621 36.273", "Si -5.768 -2.723 37.566", "Sc -5.896 -0.006 37.161", "Ti -9.876 -5.148 38.645", "Si -4.346 -6.566 38.462", "Ti -6.927 -1.724 39.739", "Ti -6.994 -6.435 39.048", "Ti -3.213 -0.220 41.390", "Ti -7.052 -3.215 42.015", "Ti -2.243 -3.076 40.793", "Ti -5.140 -4.213 39.635", "Ti -6.101 -0.517 42.627", "Ti -3.965 -6.648 40.924", "Ti -8.822 -5.615 41.690", "Ti -3.876 -1.622 38.858", "Si -0.859 -1.209 42.034", "Si -7.765 -4.125 39.735", "Si -4.717 -2.307 41.268", "Si -1.591 -0.739 39.535", "Si -6.191 -5.559 41.597", "Si -9.249 -7.420 39.988", "Ti -3.172 -1.784 43.361", "Ti -4.106 -4.510 42.754", "Si -9.343 -3.818 43.355", "Ti -1.994 -0.186 36.811", "Si -7.767 -2.028 36.376", "Ti -7.030 -4.782 44.045", "Ti -3.230 -3.265 45.381", "Ti -7.084 -6.269 46.089", "Ti -10.016 -6.042 44.741", "Ti -5.243 -7.106 43.698", "Ti -7.949 -1.994 44.682", "Ti -5.036 -0.918 45.738", "Si -8.600 -4.231 46.099", "Si -7.924 -7.132 43.740", "Si -4.758 -5.299 45.352", "Si -2.337 -0.914 45.730", "Si -5.519 -2.736 44.104", "Ti -6.162 -3.505 46.706", "Ti -3.193 -0.068 48.110", "Ti -3.188 -4.762 47.402", "Ti -3.241 -6.252 49.435", "Ti -3.252 -1.568 50.137", "Ti -6.170 -1.329 48.789", "Ti -1.400 -2.412 47.749", "Ti -6.163 -6.484 50.764", "Ti -7.959 -5.000 48.721", "Ti -5.055 -3.911 49.794", "Ti -4.118 -7.517 46.781", "Si -8.605 -7.219 50.157", "Si -4.086 -2.419 47.760", "Si -0.919 -0.597 49.404", "Si -9.373 -6.798 47.373", "Si -2.336 -3.908 49.771", "Si -5.520 -5.726 48.143", "Ti -3.197 -3.067 52.125", "Ti -7.038 -0.075 51.418", "Ti -7.083 -1.555 53.446", "Ti -3.233 -4.564 54.147", "Ti -6.163 -4.317 52.818", "Ti -9.079 -5.425 51.831", "Ti -4.117 -0.304 52.753", "Ti -5.032 -6.909 53.796", "Ti -7.938 -2.829 50.830", "Si -4.757 -2.530 54.186", "Si -4.080 -5.434 51.849", "Si -8.607 -3.589 53.407", "Si -5.515 -2.109 51.456", "Si -10.039 -6.909 53.796", "Si -1.673 -1.033 52.164"]}, "notes_on_the_results": {"warnings": ["In r²SCAN the fit leaves Ti₅Si₃ under a mean pressure of 4.1 GPa, which can move a misfitting dopant's energy there by tenths of an eV from a relaxed film's."]}, "run_times": ["r²SCAN relaxation in our DFT code, 20 runs (166 to 167 atoms): 220 to 585 s each on 16 vCPUs (AMD EPYC).", "search of the dopant's sites with the learned potential PET-MAD (166 atoms): 806 s on 16 vCPUs (AMD EPYC).", "r²SCAN single point in our DFT code, 18 runs (2 to 167 atoms): 3 to 847 s each on 16 vCPUs (AMD EPYC).", "HSE06 single point in our DFT code, 4 runs (166 atoms): 496 to 658 s each on 60 vCPUs (AMD EPYC, Intel Xeon).", "HSE06 single point in our DFT code, 4 runs (166 atoms): 412 to 496 s each on 32 vCPUs (AMD EPYC).", "r²SCAN relaxation in our DFT code, 2 runs (498 atoms): 756 to 821 s each on 32 vCPUs (AMD EPYC).", "r²SCAN single point in our DFT code, 3 runs (498 atoms): 583 to 897 s each on 60 vCPUs (Intel Xeon).", "run in our DFT code that needed a larger machine (498 atoms): 920 s on 32 vCPUs (AMD EPYC).", "r²SCAN relaxation in our DFT code (498 atoms): 807 s on 60 vCPUs (Intel Xeon).", "r²SCAN band edges of a bulk crystal in our DFT code, 2 runs (2 atoms): 5 s each on 16 vCPUs (AMD EPYC).", "HSE06 band edges of a bulk crystal in our DFT code (2 atoms): 7 s on 16 vCPUs (AMD EPYC)."]}